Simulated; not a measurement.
{"reaction": "ZnMeI → ZnMe + I", "what": "Loss of I from iodo(methyl)zinc as a radical, in the gas", "ligands": {"Me": "methyl"}, "about": "Each species is calculated as one uncharged molecule in vacuum, in its lowest form found, whatever its form in a real solid, liquid or vapour. Molecules are chosen to fill series, and some have never been made.", "series": ["Loss of I from MMeI as a radical, in the gas", "Loss of X from ZnMeX as a radical, in the gas", "Loss of I from ZnIZ as a radical, in the gas"], "method": {"program": "The DFT code, in Gaussian basis sets, with all electrons and scalar relativity (X2C).", "structures": "Shapes, conformers and spins were searched with the learned potential OrbMol-v2. The lowest few of each spin were then relaxed in PBE0-D3(BJ), which also gave the harmonic vibrations. That used x2c-TZVPPall on C and H, and the energies' basis on other atoms.", "energies": "Single points on those structures, each with a search for lower electronic states, in x2c-TZVPPall (quadruple zeta from K on) with added diffuse functions, and with no counterpoise correction. Open shells are unrestricted, and so is a singlet where that lowers it. Each species has the spin that is lowest in ωB97M-V, which is the main method. ωB97M(2) is a double hybrid.", "CCSD(T)": "On restricted Hartree–Fock orbitals, in x2c-TZVPPall, plus MP2's change on going to x2c-QZVPPall with added diffuse functions. Hf to Hg instead have cc-pwCVTZ-PP and cc-pwCVQZ-PP, with core potentials. The valence is correlated, with any shells just under it, and the rest is frozen. It isn't extrapolated to a complete basis.", "thermal_terms": "An ideal gas at 1 bar, of rigid rotors with PBE0-D3(BJ)'s unscaled harmonic vibrations. The entropy of modes under about 100 cm⁻¹ is damped by Grimme's formula. Only one conformer counts, so entropies and free energies of floppy molecules are rough. All the methods share these terms, and the spin–orbit shift.", "charges_and_bond_orders": "Intrinsic charges and spin populations come from the DFT code's own form of intrinsic atomic orbitals, and bond orders are Wiberg–Mayer indices in similar orbitals.", "spin_orbit_coupling": "Its shift is that of self-consistent two-component PBE0, in a triple-zeta basis with spin–orbit core potentials on heavy atoms. A light degenerate radical has its first-order lowering instead, and a free F, Cl or Br atom has its hydride's shift plus that lowering (an atom's from the DFT code's built-in PBE atom)."}, "check_against_measurements": "On 36 measured main-group bond enthalpies (nearly all to H, halogens or alkyls, and none of them to Ga or In), ωB97M-V is off by a mean of 10 kJ/mol (3.1%), and passes the marks that were set beforehand. Its changes between like molecules are 18% off, and 40 of the 40 clear ones have the right sign. The other methods' mean errors are PBE0-D3(BJ) 4.7% on 39, r²SCAN-D4 5.4% on 39, ωB97M(2) 3.3%, CCSD(T) 3.3% on 38. Cases that the two ωB97M functionals were probably fitted to don't count for those.", "check_of_the_search": "Of 139 random reactions that were searched again, with 2.5 times the effort and other random starts, 0 of 263 species and 2 of 32 saddles came out over 4 kJ/mol lower. The largest fall in a barrier was 41 kJ/mol (13%). The reaction enthalpies moved by a mean of 0.1 kJ/mol (0.04%). That leaves out 1 whose repeat hadn't ended.", "products_less_reactants": {"enthalpy_at_298_K_kJ_per_mol": {"ωB97M-V": 327.3, "PBE0-D3(BJ)": 331.8, "r²SCAN-D4": 331.3, "ωB97M(2)": 341.4, "CCSD(T)": 343.2}, "agreement": "The 5 values agree on its sign. They span 16 kJ/mol, or 5% of ωB97M-V's.", "its_parts_kJ_per_mol": {"ωB97M-V electronic energy": 363.0, "spin–orbit shift": -31.8, "PBE0-D3(BJ) zero-point energy": -5.4, "heating to 298 K": 1.6}, "PBE0-D3(BJ)_entropy_at_298_K_J_per_mol_K": 127, "ωB97M-V_Gibbs_energy_at_1_bar_kJ_per_mol": {"298 K": 290, "500 K": 263, "700 K": 237}, "D3(BJ)_dispersion's_part_of_PBE0's_value_kJ_per_mol": 4.3}, "the_broken_bond_in_PBE0-D3(BJ)": {"ligand": "I", "distances_Å": {"Zn–I": 2.415}, "bond_order": 0.51, "relaxed_force_constant_N_per_m": 171, "ligand's_intrinsic_charge_e": -0.64, "ligand's_Bader_charge_e": -0.47, "electronic_energy_to_part_the_unrelaxed_fragments_kJ_per_mol": 370, "their_relaxation_afterwards_kJ_per_mol": {"the rest": -4, "the ligand": 0}}, "ceilings_on_the_rate": {"method": "A rough ceiling, as no path was searched: the equilibrium constant, times the rate at which the two products would rejoin if every collision of hard spheres 5 Å across did so, and at most kT/h. A barrier to rejoining, a change of spin or the need to line up makes the real rate lower, perhaps by powers of ten. It's the forward rate alone, in the high-pressure limit, so a small molecule at a reactor's pressure can be far slower, and a surface far faster. The rates aren't checked against measurements, and an error of 10 kJ/mol changes one 8-fold at 300 °C. The methods share their entropies, whose error can be tenfold too, and isn't in the spread.", "200 °C": {"log10_of_the_rate_per_s": {"ωB97M-V": -19.7, "PBE0-D3(BJ)": -20.2, "r²SCAN-D4": -20.1, "ωB97M(2)": -21.3, "CCSD(T)": -21.5}, "spread_across_methods_in_powers_of_ten": 1.8, "in_ωB97M-V": {"set_by": "the products' parting", "ΔH_kJ_per_mol": 327, "log10_of_the_prefactor_of_exp(−ΔH/RT)_per_s": 16.4}}, "300 °C": {"log10_of_the_rate_per_s": {"ωB97M-V": -13.4, "PBE0-D3(BJ)": -13.8, "r²SCAN-D4": -13.8, "ωB97M(2)": -14.7, "CCSD(T)": -14.9}, "spread_across_methods_in_powers_of_ten": 1.4, "in_ωB97M-V": {"set_by": "the products' parting", "ΔH_kJ_per_mol": 327, "log10_of_the_prefactor_of_exp(−ΔH/RT)_per_s": 16.4}}, "400 °C": {"log10_of_the_rate_per_s": {"ωB97M-V": -9.0, "PBE0-D3(BJ)": -9.3, "r²SCAN-D4": -9.3, "ωB97M(2)": -10.1, "CCSD(T)": -10.2}, "spread_across_methods_in_powers_of_ten": 1.2, "in_ωB97M-V": {"set_by": "the products' parting", "ΔH_kJ_per_mol": 327, "log10_of_the_prefactor_of_exp(−ΔH/RT)_per_s": 16.4}}}, "species": [{"species": "ZnMeI", "name": "iodo(methyl)zinc", "formula": "CH3IZn", "spin": "singlet", "starts_relaxed": {"by the learned potential": 24, "by DFT, until clearly higher": 3}, "in_PBE0-D3(BJ)": {"bonds_to_the_centre": [{"ligand": "Me", "count": 1, "distances_Å": {"Zn–C": 1.92}, "bond_order": 0.62, "relaxed_force_constant_N_per_m": 233, "ligand's_intrinsic_charge_e": -0.51}, {"ligand": "I", "count": 1, "distances_Å": {"Zn–I": 2.415}, "bond_order": 0.51, "relaxed_force_constant_N_per_m": 171, "ligand's_intrinsic_charge_e": -0.64}], "angles_degrees": {"C–Zn–I": [180]}, "centre's_charge_e": {"intrinsic": 1.16, "Bader": 0.8}, "dipole_moment_D": 2.11, "highest_filled_level_eV": -7.55, "orbital_gap_eV": 6.71, "zero_point_energy_kJ_per_mol": 95.1, "entropy_at_298_K_J_per_mol_K": 308, "strongest_harmonic_infrared_bands_[cm⁻¹,km/mol]": [[240, 14], [586, 26], [706, 46], [3055, 10], [3148, 9]], "atoms_Å": "Zn 0.000 0.000 0.000; C 1.892 0.029 0.323; H 2.108 -0.280 1.346; H 2.402 -0.652 -0.361; H 2.284 1.035 0.171; I -2.379 -0.033 -0.413"}}, {"species": "ZnMe", "name": "methylzinc", "formula": "CH3Zn", "spin": "doublet", "⟨S²⟩_in_ωB97M-V": 0.756, "starts_relaxed": {"by the learned potential": 16, "by DFT, until clearly higher": 3}, "in_PBE0-D3(BJ)": {"bonds_to_the_centre": [{"ligand": "Me", "count": 1, "distances_Å": {"Zn–C": 2.005}, "bond_order": 0.64, "relaxed_force_constant_N_per_m": 138, "ligand's_intrinsic_charge_e": -0.57}], "centre's_charge_e": {"intrinsic": 0.57, "Bader": 0.32}, "centre's_intrinsic_spin_population": 0.57, "dipole_moment_D": 0.25, "highest_filled_level_eV": -5.12, "orbital_gap_eV": 2.98, "zero_point_energy_kJ_per_mol": 89.6, "entropy_at_298_K_J_per_mol_K": 254, "strongest_harmonic_infrared_bands_[cm⁻¹,km/mol]": [[452, 9], [1099, 5], [1432, 8], [3048, 14], [3156, 14]], "atoms_Å": "Zn 0.000 0.000 0.000; C -0.576 1.167 -1.526; H -1.552 1.592 -1.293; H -0.636 0.559 -2.429; H 0.159 1.962 -1.656"}}, {"species": "I", "name": "iodine atom", "formula": "I", "smiles": "[I]", "spin": "doublet", "⟨S²⟩_in_ωB97M-V": 0.753}], "run_times": ["search over shapes, conformers and spins, with the learned potential OrbMol-v2, 2 runs (5 to 6 atoms): 17 to 18 s each on 4 vCPUs (AMD EPYC).", "PBE0-D3(BJ) relaxations and vibrations, in the DFT code, 3 runs (1 to 6 atoms): 6 to 208 s each on 4 vCPUs (AMD EPYC).", "single points in four functionals, with PBE0's charges and bond orders, in the DFT code, 3 runs (1 to 6 atoms): 7 to 77 s each on 4 vCPUs (AMD EPYC).", "PBE0 single points without and with spin–orbit coupling, in the DFT code, 3 runs (1 to 6 atoms): 4 to 18 s each on 4 vCPUs (AMD EPYC).", "CCSD(T) in a triple-zeta basis, and MP2 in a quadruple-zeta one, in the DFT code (6 atoms): 34 s on 8 vCPUs (AMD EPYC).", "CCSD(T) in a triple-zeta basis, and MP2 in a quadruple-zeta one, in the DFT code, 2 runs (1 to 5 atoms): 5 to 20 s each on 4 vCPUs (AMD EPYC).", "PBE0-D3(BJ) single points of the two unrelaxed fragments, in the DFT code (5 atoms): 8 s on 4 vCPUs (AMD EPYC)."]}